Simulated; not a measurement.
{"formula": "HfPtAl", "space_group": "P-62m", "property": "electric field gradients and quadrupole couplings", "method": {"name": "r²SCAN", "program": "dft", "known_error": "These runs use's own PAW data, which differ from the ground state's."}, "notes": ["The gradients are for atoms at rest. Vzz is the tensor's principal value of largest size. A coupling is the size of eQVzz/h, for the isotope's tabulated quadrupole moment Q (Stone, IAEA, INDC(NDS)-0833, 2021). A site's number counts its element's sites in the structure's order.", "Spin–orbit coupling is left out, which can move the gradients at and beside Hf and Pt. In our tests it moved some heavy elements' by next to nothing, and Bi's in Bi₂Se₃ by over half."], "caution": "Some of these results are doubtful; see the notes after them.", "values": {"sites": {"Hf": {"Vzz_1e21_V_per_m2": 16.5, "asymmetry": 0.88, "isotope": "177Hf", "quadrupole_coupling_size_MHz": 1344, "highest_NQR_line_MHz": 264}, "Pt1": {"Vzz_1e21_V_per_m2": -13.2, "asymmetry": 0.0, "Vzz_axis": "along c"}, "Pt2": {"Vzz_1e21_V_per_m2": -1.61, "asymmetry": 0.0, "Vzz_axis": "along c"}, "Al": {"Vzz_1e21_V_per_m2": 0.54, "asymmetry": 0.85, "isotope": "27Al", "quadrupole_coupling_size_MHz": 1.91, "highest_NQR_line_MHz": 0.518}}}, "structure": {"cell": {"a": 6.726, "c": 3.996}, "sites": [["Hf", "3f", 0.416, 0, 0], ["Pt", "1a", 0, 0, 0], ["Pt", "2d", "1/3", "2/3", 0.5], ["Al", "3g", 0.7523, 0, 0.5]], "relaxed_in": "r²SCAN", "starting_structure": "a calculated one from the Materials Project"}, "ground_state": {"method": "r²SCAN", "program": "dft", "energy_above_hull_meV_per_atom": 9, "magnetic_order": "none"}, "notes_on_the_results": {"notes": ["At Pt2, a coarser mesh of k-points changes the gradient by 9%.", "By Löwdin's projections in the DFT code, Pt1's d orbitals hold 8.91 electrons, and dxy + dx²−y² − (dxz + dyz)/2 − dz² is −0.03, with z along the axis of Vzz; Pt2's d orbitals hold 8.87 electrons, and dxy + dx²−y² − (dxz + dyz)/2 − dz² is +0.03, with z along the axis of Vzz. These counts move charge from anions to cations, so they compare only between sites with like neighbours, and to about 0.03 electron. A positive imbalance makes Vzz more positive, but uneven p orbitals, which aren't counted, often outweigh it.", "The gradient at Pt1 and Pt2 is what is left of large parts that cancel.", "At Hf and Al, a coarser mesh of k-points may change the gradient by up to a quarter, or by 0.04 × 10²¹ V/m² where it is small.", "We haven't compared a gradient at Pt1 and Pt2 with measurement, so the known error doesn't cover it.", "Where the asymmetry is near 1, Vzz's sign and axis say little.", "The remaining notes are on the crystal's structure and ground state.", "The crystal lies 9 meV per atom above another structure of this formula, one from the Materials Project in space group P-62c."]}, "run_times": {"this_property": ["r²SCAN single point with electric field gradients (9 atoms, 3,024 k-points): 76 s on 4 vCPUs (Intel Xeon).", "r²SCAN single point with electric field gradients on a coarser k-mesh as a check (9 atoms, 1,600 k-points): 50 s on 4 vCPUs (Intel Xeon).", "r²SCAN single point (9 atoms, 832 k-points): 63 s on 4 vCPUs (AMD EPYC).", "Together these used 13 vCPU-minutes."]}}